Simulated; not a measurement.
{"formula": "C2H8N10O4", "space_group": "P2_1/c", "property": "refractive index and optical absorption", "method": {"name": "r²SCAN+rVV10 by independent particles, moved to HSE06's gap, without excitons, local fields, phonons or spin–orbit coupling", "program": "dft", "known_error": "In our tests on three crystals of molecules or rare-gas atoms the refractive index was 6 to 9% too high, partly because their relaxed cells are denser than the measured ones."}, "notes": ["Local fields, which are strong in a molecule or a molecular ion, would lower the index most along its bonds, and can halve the birefringence, though they hardly changed a carbonate's.", "The onsets rest on HSE06's gap, which is too narrow in such crystals, and leave out excitons, which lower a real edge and so take back much of that error, or reverse it. In our two tests, that gap lay 0.3 and 0.4 eV above the measured edge of absorption.", "Coordinates of k are in the reciprocal axes of the conventional cell.", "The remaining notes are on the crystal's structure and ground state.", "In a crystal of molecules, the gap in r²SCAN+rVV10 was typically 35 to 45% narrower than by G₀W₀ in our tests."], "values": {"refractive_index_at_long_wavelengths": 1.78, "electronic_permittivity": 3.18, "refractive_index_at_589_nm": 1.82, "refractive_index_at_589_nm_by_polarisation": {"along b": 1.67, "at 21° from a": 1.84, "at 15° from c": 1.95}, "birefringence_at_long_wavelengths": 0.267, "birefringence_at_589_nm": 0.285, "abbe_number": 27, "onset_of_direct_absorption_at_1_per_μm_eV": 4.85, "onset_above_band_gap_eV": 0.08, "onset_of_direct_absorption_at_10_per_μm_eV": 4.88, "direct_absorption_at_589_nm_per_μm": 0, "efficiency_of_an_ideal_solar_cell_0.5_μm_thick_by_direct_absorption_percent": 0.0}, "structure": {"cell": {"a": 5.509, "b": 11.305, "c": 6.35, "beta": 95.93}, "sites": [["C", "4e", 0.1028, 0.0331, 0.4735], ["H", "4e", 0.0327, 0.1624, 0.8732], ["H", "4e", 0.1971, 0.5645, 0.4534], ["H", "4e", 0.2758, 0.6939, 0.3475], ["H", "4e", 0.4399, 0.6397, 0.5654], ["O", "4e", 0.1153, 0.7135, 0.6094], ["O", "4e", 0.2648, 0.0926, 0.8231], ["N", "4e", 0.1738, 0.0522, 0.2819], ["N", "4e", 0.2624, 0.0879, 0.6166], ["N", "4e", 0.2655, 0.6482, 0.486], ["N", "4e", 0.3768, 0.1176, 0.3133], ["N", "4e", 0.4333, 0.1399, 0.5143]], "relaxed_in": "r²SCAN+rVV10", "starting_structure": "a measured one from the Crystallography Open Database"}, "ground_state": {"method": "r²SCAN+rVV10", "program": "dft", "energy_above_hull_meV_per_atom": 495, "magnetic_order": "none"}, "notes_on_the_results": {"notes": ["Every transition is moved up by 1.00 eV, which makes the least direct gap 4.85 eV, as in HSE06. The band gap in HSE06 is 4.77 eV, and without phonons nothing is absorbed between the two.", "The transition across r²SCAN+rVV10's least direct gap, at the zone-boundary point k = (0.5, 0, 0), is weak: its Kane energy 2|p|²/m is 0.47 eV, as a mean over polarisations. The first transition at that point whose mean Kane energy is 1 eV or more lies 0.13 eV higher. But absorption is strong just above that gap, so the transition across the least direct gap doesn't describe the edge.", "The polarisations' onsets lie close together: their spread, from where one reaches 1 per μm to where all do, is 0.05 eV.", "Up to 12 eV, the mean ε₂, smoothed by 0.1 eV, has 6 peaks, of which the lowest in energy and the most prominent are 6.1 at 5.0 eV, 5.0 at 6.2 eV, 1.8 at 7.1 eV and 2.0 at 8.5 eV."]}, "run_times": {"this_property": ["HSE06 single point with band energies (48 atoms, 18 k-points, bands at 8 k-points): 19 s on 16 vCPUs (AMD EPYC).", "r²SCAN+rVV10 single point with independent-particle optics (48 atoms, 48 k-points, 24-point k-mesh for the optics, 194 bands, k·p interpolation between the k-points): 33 s on 16 vCPUs (AMD EPYC).", "r²SCAN+rVV10 single point with independent-particle optics (48 atoms, 48 k-points, 1 k-point for the optics, 69 empty bands): 19 s on 16 vCPUs (AMD EPYC).", "Together these used 19 vCPU-minutes."]}}